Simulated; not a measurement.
{"formula": "Y4Rh2Cu", "space_group": "R-3m", "property": "optical response and colour of a metal", "method": {"name": "r²SCAN", "program": "dft", "known_error": "In our tests on 21 metals, its reflectance near 633 nm missed the measured one by 4 percentage points in the median, but by 19 to 28 in copper, TiN and AuAl₂, and in an earlier test by 38 in VN."}, "notes": ["The spectrum is that of independent particles, without local fields or spin–orbit coupling. The free electrons' damping isn't calculated, but taken as 0.1 eV. The transitions between bands are smeared by 0.1 eV, and their lifetimes, which would smooth peaks and dips, are left out.", "A reflectance is a flat surface's at normal incidence, and the colour is that of its mirror reflection in daylight. They and ε are means over polarisations. The film is free-standing and has that mean ε, and the sunlight is AM1.5G. The sphere is far smaller than the wavelength, and a value for a range is a mean over photon energy.", "The lowest plasmon is taken as the first energy at which ε₁ rises through zero with an ε₂ under 2, or under 5 if that zero is sharp. The strongest peak of energy loss can lie far higher. Over 8 eV ε₁ often grazes zero, so the plasmon can be many eV wide, and another zero could have counted. Its energy hasn't been tested against measurement."], "structure": {"cell": {"a": 4.832, "c": 23.63}, "sites": [["Y", "6c", 0, 0, 0.1262], ["Y", "6c", 0, 0, 0.3766], ["Rh", "6c", 0, 0, 0.2515], ["Cu", "3a", 0, 0, 0]], "relaxed_in": "r²SCAN", "starting_structure": "a calculated one from the Alexandria database"}, "values": {"unscreened_plasma_energy_of_free_electrons_eV": 4.16, "least_unscreened_plasma_energy_over_polarisations_eV": 3.91, "polarisation_of_plasmon_and_onset": "none, as they are those of the mean ε", "lowest_plasmon_eV": 11.32, "interband_onset_eV": null, "reflectance_percent": {"450 nm": 39, "550 nm": 44, "633 nm": 55, "650 nm": 57}, "permittivity_at_633_nm": {"ε1": -4.8, "ε2": 13}, "interband_ε2": {"0.5 eV": 47, "0.75 eV": 31, "1 eV": 24, "1.25 eV": 21, "1.5 eV": 19, "2 eV": 12, "3 eV": 9.4, "5 eV": 9.0}, "plasmonic_quality_−ε1/ε2_at_633_nm": 0.38, "colour_CIELAB": {"L*": 73, "a*": 6, "b*": 7, "C*": 10}, "sunlight_absorbed_by_an_opaque_piece_percent": 45, "daylight_through_a_10_nm_film_percent": 39, "width_of_hyperbolic_range_eV": 0.0, "absorption_of_a_small_sphere_in_water_um2_per_um3": {"400 to 700 nm": 22, "700 to 1350 nm": 7.0}, "mean_interband_ε2_from_800_to_2500_nm": 26}, "ground_state": {"method": "r²SCAN", "program": "dft", "energy_above_hull_meV_per_atom": 50, "magnetic_order": "none"}, "notes_on_the_results": {"notes": ["The free electrons' plasma energy is 4.16 eV (4.3 across c and 3.9 along c). The mean ε₁ first rises through zero at 2.38 eV, but with an ε₂ of 9.9 that is too damped to count as a plasmon. The lowest zero that is sharp, or has little loss, is the plasmon at 11.32 eV.", "The mean ε₂ of the transitions between bands is already over 1 at 0.3 eV, the lowest energy that is looked at, so no onset is given. A clear window, in which it stays under 1 just above the plasmon, is looked for only where the plasmon lies under 5 eV.", "The absorption of a small sphere of it in water has no strong, clear peak between 0.5 and 5 eV, but rises to 53 μm² per μm³ by 5 eV. The sphere's plasmon needs ε₁ near −3.5 and a small ε₂.", "From 2.31 eV to 2.70 eV, ε₁ is negative for one polarisation and positive for another, and that is the widest of several such stretches. But to count as hyperbolic it has to be larger in size than ε₂ in both, and no such range is 0.05 eV wide. Within that stretch it comes nearest at 2.52 eV, where ε is 0.96 + 10i across c and −0.75 + 9.3i along c."]}, "run_times": {"this_property": ["r²SCAN single point with independent-particle optics (7 atoms, 392 k-points, 126 bands, k·p interpolation between the k-points): 60 s on 4 vCPUs (AMD EPYC)."]}}